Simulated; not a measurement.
{"series": "Mg adatoms at steps of Os", "what_changes": "the step", "about": "These values are gathered from the members' own records, and the series may have further members that aren't given here. A pair of members is compared in the methods that have both. The methods disagree on it if two put it in opposite orders, each by more than any stated margin, and it's otherwise too close to tell if one is within that margin. Signs are counted likewise. A percentage is null where the mean size is within the margin. Agreement between methods doesn't show that they're right.", "quantities": [{"quantity": "barrier for hopping along the step's foot, in eV", "methods_and_checks": ["Plane-wave PAW in the DFT code. Sites and paths were searched on a learned potential that was corrected to each member's first method, and were converged in every semilocal one, while any hybrid's values are single points. The steps lie only four to six rows apart, and wider terraces weren't tried. That, the slab's thinness and its k-mesh can each move a small value by a large part of itself. A barrier for hopping is the highest saddle on the lowest route that was found from the adatom's lowest site to a copy of it, less that site's energy. Against 5 measured barriers along steps, r²SCAN+rVV10's median error is 35% (0.27 eV), and against 10 measured Ehrlich–Schwoebel barriers it is 0.15 eV (120% of their mean size), with 0.68 eV the worst. PBEsol's are 39% and 136%, and RPBE's 30% and 98%. Always guessing the median measured value would err by 18% and 0.05 eV (44%), so both miss our marks. It was noticed afterwards that one measured descent probably counts from a trap at the step's brink. Counted so, r²SCAN+rVV10's median error falls to 0.10 eV (85%), which still misses. Real steps have kinks, at which descent can be easier."], "members": [{"member": "a B step (with a triangular microfacet) of Os(0001)", "note": "Its own record lists a doubt.", "r²SCAN+rVV10": 0.254, "PBEsol": 0.28, "RPBE": 0.253}, {"member": "an A step (with a square microfacet) of Os(0001)", "r²SCAN+rVV10": 0.397, "PBEsol": 0.379, "RPBE": 0.368}], "agreement": {"margin": 0.02, "all methods": {"on_each_member's_sign": {"agree": 2, "disagree": 0}, "on_each_pair's_order": {"agree": 1, "disagree": 0}}, "PBEsol against r²SCAN+rVV10": {"on_each_member's_sign": {"agree": 2, "disagree": 0}, "on_each_pair's_order": {"agree": 1, "disagree": 0}, "mean_difference": 0.004, "mean_absolute_difference_as_percent_of_the_mean_size": 6.8, "mean_absolute_difference_in_changes_between_members_as_percent_of_their_mean_size": 30.8}, "RPBE against r²SCAN+rVV10": {"on_each_member's_sign": {"agree": 2, "disagree": 0}, "on_each_pair's_order": {"agree": 1, "disagree": 0}, "mean_difference": -0.015, "mean_absolute_difference_as_percent_of_the_mean_size": 4.6, "mean_absolute_difference_in_changes_between_members_as_percent_of_their_mean_size": 19.6}}}, {"quantity": "Ehrlich–Schwoebel barrier, by a hop, in eV", "methods_and_checks": ["Plane-wave PAW in the DFT code. Sites and paths were searched on a learned potential that was corrected to each member's first method, and were converged in every semilocal one, while any hybrid's values are single points. The steps lie only four to six rows apart, and wider terraces weren't tried. That, the slab's thinness and its k-mesh can each move a small value by a large part of itself. An Ehrlich–Schwoebel barrier is the descent's saddle less that of the terrace's hop. Against 5 measured barriers along steps, r²SCAN+rVV10's median error is 35% (0.27 eV), and against 10 measured Ehrlich–Schwoebel barriers it is 0.15 eV (120% of their mean size), with 0.68 eV the worst. PBEsol's are 39% and 136%, and RPBE's 30% and 98%. Always guessing the median measured value would err by 18% and 0.05 eV (44%), so both miss our marks. It was noticed afterwards that one measured descent probably counts from a trap at the step's brink. Counted so, r²SCAN+rVV10's median error falls to 0.10 eV (85%), which still misses. Real steps have kinks, at which descent can be easier."], "members": [{"member": "a B step (with a triangular microfacet) of Os(0001)", "note": "Its own record lists a doubt.", "r²SCAN+rVV10": 0.576, "PBEsol": 0.527, "RPBE": 0.451}, {"member": "an A step (with a square microfacet) of Os(0001)"}]}, {"quantity": "energy at the step's foot, from the terrace, in eV", "methods_and_checks": ["Plane-wave PAW in the DFT code. Sites and paths were searched on a learned potential that was corrected to each member's first method, and were converged in every semilocal one, while any hybrid's values are single points. The steps lie only four to six rows apart, and wider terraces weren't tried. That, the slab's thinness and its k-mesh can each move a small value by a large part of itself. It is negative where the step's foot binds the adatom more strongly than the terrace does. It wasn't checked against measurements."], "members": [{"member": "a B step (with a triangular microfacet) of Os(0001)", "note": "Its own record lists a doubt.", "r²SCAN+rVV10": -0.43, "PBEsol": -0.483, "RPBE": -0.408}, {"member": "an A step (with a square microfacet) of Os(0001)"}]}, {"quantity": "adsorption energy at the step's foot, in eV", "methods_and_checks": ["Plane-wave PAW in the DFT code. Sites and paths were searched on a learned potential that was corrected to each member's first method, and were converged in every semilocal one, while any hybrid's values are single points. The steps lie only four to six rows apart, and wider terraces weren't tried. That, the slab's thinness and its k-mesh can each move a small value by a large part of itself. An adsorption energy is from the clean slab and the free atom, and is negative where the atom binds. Against 26 measured adsorption energies of metal atoms, nearly all on metals, r²SCAN+rVV10's median error is 26% (0.53 eV; always guessing the measured median gives 15%), and it binds too strongly in 21. That misses our mark of 10%."], "members": [{"member": "a B step (with a triangular microfacet) of Os(0001)", "note": "Its own record lists a doubt.", "r²SCAN+rVV10": -3.186, "PBEsol": -3.087, "RPBE": -2.415}, {"member": "an A step (with a square microfacet) of Os(0001)", "r²SCAN+rVV10": -3.68, "PBEsol": -3.5, "RPBE": -2.836}], "agreement": {"margin": 0.02, "all methods": {"on_each_member's_sign": {"agree": 2, "disagree": 0}, "on_each_pair's_order": {"agree": 1, "disagree": 0}}, "PBEsol against r²SCAN+rVV10": {"on_each_member's_sign": {"agree": 2, "disagree": 0}, "on_each_pair's_order": {"agree": 1, "disagree": 0}, "mean_difference": 0.139, "mean_absolute_difference_as_percent_of_the_mean_size": 4.1, "mean_absolute_difference_in_changes_between_members_as_percent_of_their_mean_size": 16.4}, "RPBE against r²SCAN+rVV10": {"on_each_member's_sign": {"agree": 2, "disagree": 0}, "on_each_pair's_order": {"agree": 1, "disagree": 0}, "mean_difference": 0.808, "mean_absolute_difference_as_percent_of_the_mean_size": 23.5, "mean_absolute_difference_in_changes_between_members_as_percent_of_their_mean_size": 14.8}}}]}